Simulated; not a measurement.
{"formula": "NaAlSi3O8", "space_group": "P-1", "property": "phonon spectrum", "method": {"name": "harmonic phonons by finite displacements in r²SCAN", "program": "The DFT code for the forces and phonopy 4.13 for the interpolation, with our own scripts for the force constants and sums", "known_error": "In our tests of r²SCAN on insulators without moments, the highest optical frequency at Γ, without any longitudinal shift, was typically 1.3% from the measured one (91 crystals) and the entropy at 298 K 1.2% (62), with nine in ten within about 6 and 4%, but one soft polar mode was 30% too low."}, "notes": ["The force constants are from frozen waves at 8 distinct wavevectors, on a superlattice that is at least 14 Å across.", "The LO–TO splitting is from Born charges and ε∞ found by perturbation theory with r²SCAN.", "The optical frequencies at Γ are without the shift of the longitudinal modes.", "The sums over the modes are given whether or not the crystal survives to each temperature, and leave out anharmonicity and thermal expansion.", "An instability between the calculated wavevectors could be missed, as could a weak one to a uniform strain.", "The Debye temperature is that of a Debye spectrum with the same mean frequency, and can lie far from the usual one, which rests on the sound waves.", "The dispersion's lines are in the reciprocal axes of the conventional cell, and run from Γ up to the wave that doubles the primitive cell. A point with * is interpolated, which is least sure for the lowest branches, and can make a real mode imaginary. At ζ = 0 the longitudinal modes have their shift for that direction.", "Wavevectors q are in the reciprocal axes of the conventional cell.", "The remaining notes are on the crystal's structure and ground state.", "The gap in r²SCAN is typically 20 to 30% too narrow, by our tests."], "structure": {"cell": {"a": 7.174, "b": 7.429, "c": 7.714, "alpha": 115.16, "beta": 107.47, "gamma": 100.48}, "sites": [["Na", "2i", 0.1448, 0.2747, 0.2521], ["Al", "2i", 0.2077, 0.842, 0.1764], ["Si", "2i", 0.237, 0.1823, 0.8252], ["Si", "2i", 0.3123, 0.5807, 0.7996], ["Si", "2i", 0.3595, 0.7965, 0.5599], ["O", "2i", 0.0338, 0.1225, 0.8656], ["O", "2i", 0.1898, 0.7063, 0.9198], ["O", "2i", 0.2245, 0.3288, 0.7176], ["O", "2i", 0.2599, 0.9683, 0.6704], ["O", "2i", 0.2679, 0.7081, 0.3108], ["O", "2i", 0.278, 0.5902, 0.5848], ["O", "2i", 0.3892, 0.1025, 0.3198], ["O", "2i", 0.4376, 0.317, 0.0538]], "relaxed_in": "r²SCAN", "starting_structure": "a measured one from the Crystallography Open Database"}, "values": {"has_imaginary_modes": false, "highest_frequency_cm-1": 1227, "optical_frequencies_at_gamma_cm-1": [63, 77, 77, 84, 85, 115, 147, 147, 155, 166, 168, 173, 185, 189, 193, 205, 213, 215, 251, 253, 264, 270, 276, 289, 312, 316, 326, 329, 332, 346, 364, 382, 387, 398, 405, 408, 414, 415, 454, 459, 471, 477, 478, 503, 527, 574, 578, 607, 633, 646, 647, 724, 726, 745, 760, 764, 776, 788, 814, 978, 981, 1008, 1010, 1017, 1035, 1036, 1038, 1057, 1099, 1102, 1103, 1121, 1133, 1163, 1167], "highest_longitudinal_frequency_at_gamma_cm-1": 1227, "frequencies_at_zone_boundary_cm-1": {"q = (1/2, 1/2, 0)": [43, 56, 64, 81, 92, 98, 106, 114, 115, 120, 149, 153, 172, 172, 182, 188, 197, 197, 205, 210, 217, 228, 249, 258, 264, 272, 283, 313, 316, 318, 330, 342, 356, 368, 378, 386, 396, 405, 417, 420, 451, 457, 466, 470, 484, 489, 496, 516, 562, 564, 598, 626, 685, 692, 710, 726, 734, 744, 774, 786, 787, 810, 978, 983, 1018, 1022, 1023, 1033, 1042, 1053, 1068, 1089, 1103, 1124, 1133, 1143, 1184, 1197], "q = (1/2, 0, 0)": [44, 56, 57, 90, 90, 92, 96, 100, 123, 134, 148, 155, 159, 170, 175, 177, 186, 188, 195, 215, 217, 234, 243, 254, 259, 283, 293, 305, 325, 326, 341, 348, 351, 381, 384, 393, 395, 401, 414, 415, 444, 449, 461, 469, 476, 485, 502, 533, 540, 584, 613, 629, 678, 690, 691, 721, 745, 748, 773, 779, 789, 813, 980, 987, 1015, 1018, 1027, 1031, 1035, 1055, 1073, 1089, 1098, 1120, 1121, 1153, 1168, 1209], "q = (1/2, 0, 1/2)": [44, 62, 80, 81, 86, 95, 106, 108, 116, 137, 142, 148, 166, 170, 181, 187, 192, 200, 206, 210, 224, 238, 249, 252, 262, 281, 290, 291, 312, 336, 342, 345, 349, 364, 374, 388, 400, 415, 416, 424, 430, 446, 450, 475, 485, 493, 501, 519, 541, 586, 608, 615, 685, 696, 724, 724, 737, 752, 759, 762, 786, 819, 987, 988, 1015, 1019, 1028, 1029, 1037, 1056, 1083, 1087, 1096, 1114, 1131, 1141, 1171, 1212], "q = (1/2, 1/2, 1/2)": [49, 50, 58, 76, 104, 107, 124, 130, 131, 138, 153, 158, 160, 164, 171, 176, 190, 204, 220, 222, 225, 244, 250, 251, 259, 271, 277, 296, 304, 319, 341, 346, 356, 366, 369, 387, 400, 410, 416, 417, 441, 442, 453, 463, 485, 501, 520, 538, 541, 558, 602, 629, 678, 697, 699, 716, 743, 746, 762, 785, 798, 818, 980, 988, 1018, 1023, 1026, 1032, 1041, 1052, 1056, 1096, 1110, 1120, 1137, 1154, 1177, 1180], "q = (0, 1/2, 1/2)": [52, 61, 80, 87, 88, 90, 99, 106, 130, 139, 144, 148, 154, 170, 177, 184, 189, 197, 210, 218, 237, 247, 262, 262, 268, 279, 286, 305, 318, 327, 341, 346, 352, 364, 368, 374, 380, 382, 412, 416, 428, 430, 457, 462, 472, 504, 510, 560, 573, 576, 606, 640, 642, 663, 723, 733, 737, 758, 773, 780, 792, 819, 979, 992, 1013, 1023, 1030, 1036, 1042, 1053, 1077, 1086, 1101, 1112, 1131, 1162, 1163, 1180], "q = (0, 0, 1/2)": [57, 58, 76, 82, 89, 92, 93, 111, 121, 123, 145, 152, 163, 164, 173, 185, 190, 198, 201, 224, 226, 240, 245, 266, 277, 295, 299, 301, 316, 316, 324, 348, 348, 361, 370, 380, 383, 400, 404, 407, 428, 441, 446, 477, 478, 497, 504, 508, 598, 622, 631, 643, 645, 666, 716, 732, 737, 748, 764, 769, 789, 815, 984, 987, 1004, 1013, 1021, 1035, 1036, 1056, 1070, 1078, 1106, 1119, 1128, 1171, 1182, 1186], "q = (0, 1/2, 0)": [60, 61, 68, 93, 96, 104, 107, 107, 118, 125, 147, 150, 165, 171, 173, 184, 191, 195, 200, 205, 221, 230, 237, 256, 277, 280, 305, 307, 318, 329, 330, 347, 353, 366, 367, 378, 389, 394, 407, 414, 441, 443, 449, 470, 479, 493, 498, 522, 603, 615, 628, 632, 649, 652, 718, 736, 748, 750, 753, 785, 788, 805, 981, 985, 1000, 1012, 1031, 1033, 1036, 1053, 1066, 1093, 1116, 1122, 1133, 1138, 1183, 1197]}, "dispersion_cm-1": {"(ζ, 0, 0)": {"ζ = 0": [0, 0, 0, 63, 77, 77, 84, 94, 115, 147, 147, 155, 166, 170, 173, 185, 189, 193, 211, 213, 215, 251, 253, 264, 270, 276, 289, 312, 318, 326, 329, 335, 346, 376, 384, 398, 404, 405, 408, 414, 423, 454, 459, 476, 477, 478, 503, 527, 578, 592, 608, 633, 647, 647, 726, 728, 750, 761, 764, 776, 789, 814, 981, 981, 1010, 1017, 1023, 1036, 1038, 1057, 1082, 1101, 1102, 1106, 1121, 1151, 1163, 1211], "ζ = 1/4*": [37, 43, 62, 76, 83, 90, 91, 103, 124, 132, 138, 144, 160, 171, 178, 184, 186, 189, 197, 215, 223, 240, 253, 257, 260, 281, 295, 308, 321, 326, 335, 340, 355, 374, 383, 394, 400, 407, 412, 415, 428, 451, 463, 472, 475, 483, 502, 528, 562, 590, 611, 624, 660, 674, 711, 727, 747, 753, 772, 775, 789, 814, 980, 984, 1013, 1018, 1024, 1035, 1036, 1056, 1084, 1086, 1099, 1116, 1121, 1152, 1166, 1210], "ζ = 1/2": [44, 56, 57, 90, 90, 92, 96, 100, 123, 134, 148, 155, 159, 170, 175, 177, 186, 188, 195, 215, 217, 234, 243, 254, 259, 283, 293, 305, 325, 326, 341, 348, 351, 381, 384, 393, 395, 401, 414, 415, 444, 449, 461, 469, 476, 485, 502, 533, 540, 584, 613, 629, 678, 690, 691, 721, 745, 748, 773, 779, 789, 813, 980, 987, 1015, 1018, 1027, 1031, 1035, 1055, 1073, 1089, 1098, 1120, 1121, 1153, 1168, 1209]}, "(0, ζ, 0)": {"ζ = 0": [0, 0, 0, 63, 77, 77, 84, 92, 115, 147, 147, 155, 166, 168, 173, 189, 193, 197, 205, 213, 215, 251, 254, 264, 270, 276, 289, 312, 317, 326, 329, 335, 346, 364, 385, 391, 398, 405, 412, 414, 423, 454, 463, 473, 477, 478, 503, 530, 578, 606, 609, 633, 647, 656, 724, 726, 747, 761, 764, 776, 795, 814, 981, 988, 1010, 1010, 1017, 1037, 1038, 1057, 1058, 1102, 1102, 1121, 1123, 1162, 1163, 1205], "ζ = 1/4*": [40, 48, 68, 70, 77, 90, 93, 103, 125, 138, 141, 146, 160, 168, 176, 181, 187, 196, 208, 217, 222, 234, 246, 261, 268, 283, 302, 306, 321, 329, 333, 335, 344, 365, 382, 386, 395, 398, 403, 414, 429, 447, 464, 472, 475, 487, 499, 527, 589, 611, 616, 637, 645, 661, 721, 728, 744, 755, 767, 777, 793, 809, 982, 986, 1003, 1011, 1025, 1036, 1037, 1054, 1063, 1095, 1112, 1121, 1126, 1150, 1174, 1202], "ζ = 1/2": [60, 61, 68, 93, 96, 104, 107, 107, 118, 125, 147, 150, 165, 171, 173, 184, 191, 195, 200, 205, 221, 230, 237, 256, 277, 280, 305, 307, 318, 329, 330, 347, 353, 366, 367, 378, 389, 394, 407, 414, 441, 443, 449, 470, 479, 493, 498, 522, 603, 615, 628, 632, 649, 652, 718, 736, 748, 750, 753, 785, 788, 805, 981, 985, 1000, 1012, 1031, 1033, 1036, 1053, 1066, 1093, 1116, 1122, 1133, 1138, 1183, 1197]}, "(0, 0, ζ)": {"ζ = 0": [0, 0, 0, 63, 77, 78, 84, 85, 115, 147, 147, 155, 166, 170, 173, 189, 191, 193, 211, 213, 217, 251, 254, 264, 270, 276, 289, 312, 317, 326, 332, 335, 346, 364, 384, 387, 398, 405, 413, 414, 417, 454, 465, 471, 477, 478, 503, 528, 578, 599, 622, 633, 647, 652, 726, 728, 747, 761, 764, 776, 789, 814, 981, 987, 1009, 1010, 1017, 1036, 1038, 1057, 1067, 1102, 1103, 1106, 1121, 1163, 1164, 1211], "ζ = 1/4*": [35, 46, 58, 70, 80, 81, 88, 99, 122, 132, 144, 154, 162, 171, 172, 182, 190, 199, 202, 222, 233, 237, 249, 262, 276, 283, 294, 306, 317, 325, 331, 337, 354, 361, 376, 382, 392, 400, 408, 412, 421, 450, 451, 473, 479, 492, 501, 517, 595, 609, 621, 634, 649, 663, 718, 733, 742, 756, 764, 772, 788, 815, 982, 987, 1005, 1012, 1020, 1036, 1037, 1056, 1068, 1086, 1106, 1120, 1122, 1166, 1168, 1203], "ζ = 1/2": [57, 58, 76, 82, 89, 92, 93, 111, 121, 123, 145, 152, 163, 164, 173, 185, 190, 198, 201, 224, 226, 240, 245, 266, 277, 295, 299, 301, 316, 316, 324, 348, 348, 361, 370, 380, 383, 400, 404, 407, 428, 441, 446, 477, 478, 497, 504, 508, 598, 622, 631, 643, 645, 666, 716, 732, 737, 748, 764, 769, 789, 815, 984, 987, 1004, 1013, 1021, 1035, 1036, 1056, 1070, 1078, 1106, 1119, 1128, 1171, 1182, 1186]}}, "density_of_states": {"bin_width_cm-1": 100, "percent_of_modes": [8, 15, 12, 13, 11, 5, 5, 9, 1, 3, 10, 7, 0]}, "mean_frequency_cm-1": 513, "mean_frequency_by_element_cm-1": {"Na": 152, "Al": 490, "Si": 607, "O": 527}, "debye_temperature_of_the_mean_frequency_K": 985, "widest_gap_cm-1": 158, "branch_groups": [{"branches": 61, "range_cm-1": [0, 798], "kinetic_energy_percent": {"O": 59, "Si": 22}}, {"branches": 1, "range_cm-1": [805, 820], "kinetic_energy_percent": {"Si": 70, "O": 28}}, {"branches": 7, "range_cm-1": [978, 1042], "kinetic_energy_percent": {"O": 73, "Si": 25}}, {"branches": 9, "range_cm-1": [1051, 1227], "kinetic_energy_percent": {"O": 77, "Si": 22}}], "zero_point_energy_meV_per_atom": 95.5, "vibrational_free_energy_meV_per_atom": {"50 K": 95, "100 K": 94, "200 K": 86, "298 K": 73, "600 K": 1, "1000 K": -144}, "vibrational_entropy_J_per_K_mol_atoms": {"50 K": 1.2, "100 K": 4.1, "200 K": 10.4, "298 K": 15.9, "600 K": 29.0, "1000 K": 40.4}, "isochoric_heat_capacity_J_per_K_mol_atoms": {"50 K": 2.5, "100 K": 6.3, "200 K": 11.9, "298 K": 15.7, "600 K": 21.3, "1000 K": 23.4}, "isochoric_specific_heat_at_298_K_J_per_g_K": 0.778, "mean_on_site_force_constant_N_per_m": {"Na": 39, "Al": 479, "Si": 784, "O": 381}, "rms_displacement_along_one_axis_at_298_K_Å": {"Na": 0.177, "Al": 0.08, "Si": 0.077, "O": 0.109}, "rms_displacement_along_one_axis_at_0_K_Å": {"Na": 0.08, "Al": 0.045, "Si": 0.042, "O": 0.061}, "rms_displacement_by_axis_at_298_K_Å": {"Na": {"a": 0.191, "b": 0.182, "c": 0.21}, "Al": {"a": 0.073, "b": 0.088, "c": 0.075}, "Si": {"a": 0.079, "b": 0.073, "c": 0.077}, "O": {"a": 0.114, "b": 0.105, "c": 0.107}}}, "measured": ["The measured heat capacity is 15.77 J/(K·mol of atoms), at 298 K (assessed by Robie and Hemingway, U.S. Geological Survey Bulletin 2131, 1995).", "The measured standard entropy is 15.95 J/(K·mol of atoms), at 298 K (assessed by Robie and Hemingway, U.S. Geological Survey Bulletin 2131, 1995).", "A measured heat capacity is at constant pressure, and so tends to lie above one at constant volume. It also includes any share of the spins and of the conduction electrons.", "A measured entropy includes any share of the spins and of the conduction electrons, and what expansion adds, which a value at a fixed volume leaves out.", "Measured: heat capacity 204.81 J/(mol K) (analbite, 298 K).", "Measured: heat capacity 204.81 J/(mol K), or 15.755 J/(K·mol of atoms) (analbite, 298 K).", "Measured: heat capacity 199.6 J/(mol K) (high albite, 300 K).", "Measured: standard entropy 207.4 J/(mol K) (low albite, 298.15 K).", "Measured: standard entropy 49.2 cal/(mol K) (albite, 298 K, heat capacity integration)."], "ground_state": {"method": "r²SCAN", "program": "dft", "energy_above_hull_meV_per_atom": 0, "magnetic_order": "none"}, "notes_on_the_results": {"notes": ["The zone's boundary is listed only where a wave doubles the cell. The softest mode there has 49% of its kinetic energy on O and 43% on Na. Na moves furthest."]}, "run_times": {"this_property": ["r²SCAN single point, 352 runs: from 8 s (26 atoms, 4×4×4 k-mesh) to 33 s (52 atoms, 32 k-points) on 16 vCPUs (AMD EPYC), summing to 2.1 h.", "r²SCAN DFPT permittivity and Born charges with their ground state (26 atoms, 36 k-points, further k-points of its own for the field's response): 21 s on 16 vCPUs (AMD EPYC).", "phonopy, phonon spectrum and thermal properties from given force constants (26 atoms): 29 s on 4 vCPUs (Intel Xeon).", "phonopy, phonon density of states from given force constants (26 atoms): 13 s on 4 vCPUs (Intel Xeon).", "phonopy, phonon dispersion from given force constants (26 atoms): 3 s on 4 vCPUs (Intel Xeon).", "Together these used 33 vCPU-hours."]}}